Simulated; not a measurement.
{"material": "amorphous Ta₀.₈Hf₀.₂O₂.₀₆N₀.₂₃ on GaN", "family": "amorphous insulators on GaN and silicon carbide", "design": {"channel": "GaN", "host": "Ta", "guest": "Hf", "share": 0.2, "nitrogen": 0.1}, "what": "one cell of amorphous Ta₀.₈Hf₀.₂O₂.₀₆N₀.₂₃", "formula": "Hf6Ta24N6O63", "method": "Quenched from the melt with the learned potential PET-MAD, which also gave the vibrations, and relaxed with its cell in r²SCAN (our DFT code). The gap with vibrations is from one snapshot, so its difference from the gap at rest is noisy. A gap is at Γ. It passes over one filled level for every 20 anions, and up to as many empty ones that are spread over fewer than ten atoms. The optical permittivity is from r²SCAN in VASP.", "check_against_measurements": {"summary": "Barriers for holes were compared with 18 photoemission values from three groups, mostly of simple oxides on GaN. A change of insulator within one group's values was 0.63 eV off, against 1.03 eV for predicting no change, but among the metal oxides alone it was hardly better than predicting no change. Barriers for electrons failed the same check (1.6 eV off, no better than no change), and oxynitrides, the interface's own dipole and the other properties are unchecked.", "properties": {"barrier for holes": {"bar": "missed, with an error in a change of 0.63 eV, where 0.5 was allowed and predicting no change gives 1.03", "least_change_taken_as_resolved": "0.65 eV"}}, "failed": {"barrier for electrons": "an error in a change of 1.63 eV, against a bar of 0.50 and 1.60 for predicting no change"}}, "known_limit": "Against 12 measured cases on GaN and SiC, ten of this method's conduction edges were within about 0.8 eV, as often high as low. MgO's was about 3 eV too low, and that of an oxide of Al and Ti 1.5 eV too high. So a change in the barrier for electrons between insulators was no better than predicting none.", "caveats": ["By our own rule, a cell is partly crystallised if its cations' strongest Bragg peak is over half a perfect crystal's. Glassy ones have 0.15 to 0.4 of it, and some lie between.", "The hybrid's gaps of these glasses can miss those of real films by about 2 eV either way. Silica's is 9.9 eV against a measured 8.9 (Afanas'ev and Stesmans, 2000), and MgO's barriers on GaN are 2.3 eV for holes and 0.1 for electrons, against a measured 1.2 and 2.8 (Supardan and colleagues, 2019)."], "quench_ps": 14.4, "partly_crystallised": false, "density_g_cm3": 7.607, "optical_permittivity_zz": 4.266, "gap_ev": {"r2scan": 3.424, "hse06": 4.359, "dielectric_dependent_pbe0": 4.989, "dielectric_dependent_pbe0_with_vibrations": 4.938}, "cations": {"Hf": {"anions_around": 6.333, "median_bond_angstrom": 2.08}, "Ta": {"anions_around": 5.625, "median_bond_angstrom": 1.971}}, "largest_force_left_ev_angstrom": 0.058, "structure_from_learned_potential": {"lattice_angstrom": [[11.302, 0.0, 0.0], [0.0, 11.302, 0.0], [0.0, 0.0, 11.302]], "sites_fractional": [["O", 0.9748, 0.6146, 0.8365], ["Ta", 0.0748, 0.0513, 0.9013], ["N", 0.2216, 0.2423, 0.5564], ["O", 0.8729, 0.3617, 0.8957], ["Ta", 0.08, 0.2571, 0.6447], ["O", 0.1108, 0.0181, 0.4445], ["N", 0.8709, 0.5635, 0.3071], ["Ta", 0.0758, 0.5774, 0.6899], ["O", 0.7588, 0.0376, 0.06], ["O", 0.902, 0.9839, 0.4737], ["Ta", 0.7777, 0.9808, 0.2133], ["O", 0.0255, 0.4171, 0.6722], ["O", 0.0517, 0.1353, 0.7578], ["O", 0.1051, 0.6933, 0.2401], ["O", 0.8302, 0.1121, 0.8275], ["Ta", 0.4914, 0.9358, 0.1926], ["Ta", 0.705, 0.0045, 0.8932], ["Ta", 0.0374, 0.8841, 0.5381], ["O", 0.3284, 0.0018, 0.2512], ["Ta", 0.353, 0.3354, 0.8166], ["O", 0.6688, 0.0257, 0.7192], ["O", 0.6348, 0.1869, 0.921], ["O", 0.1963, 0.3125, 0.8004], ["Hf", 0.4671, 0.6668, 0.2315], ["N", 0.2318, 0.0084, 0.8986], ["O", 0.5525, 0.9251, 0.8939], ["O", 0.615, 0.0194, 0.2838], ["O", 0.2036, 0.818, 0.4674], ["O", 0.4091, 0.4241, 0.4355], ["O", 0.3871, 0.2651, 0.9707], ["O", 0.797, 0.1286, 0.3124], ["O", 0.3393, 0.6741, 0.3781], ["Hf", 0.3954, 0.6203, 0.7453], ["N", 0.6071, 0.8497, 0.1071], ["N", 0.9597, 0.1888, 0.5375], ["O", 0.9332, 0.6694, 0.0845], ["O", 0.5314, 0.6292, 0.062], ["O", 0.7802, 0.8631, 0.8915], ["O", 0.4337, 0.2339, 0.71], ["O", 0.3327, 0.2351, 0.3578], ["Ta", 0.3784, 0.3053, 0.5502], ["Ta", 0.0697, 0.2752, 0.1498], ["Hf", 0.9108, 0.7934, 0.7944], ["O", 0.5077, 0.194, 0.4994], ["O", 0.1869, 0.494, 0.3375], ["O", 0.1555, 0.9174, 0.6697], ["Ta", 0.9728, 0.1165, 0.3638], ["O", 0.7498, 0.5576, 0.9867], ["Ta", 0.1667, 0.6658, 0.3911], ["Ta", 0.7504, 0.2856, 0.8235], ["O", 0.4783, 0.8255, 0.3298], ["O", 0.0002, 0.7653, 0.4186], ["O", 0.2286, 0.321, 0.1669], ["O", 0.7005, 0.0884, 0.5142], ["O", 0.5416, 0.239, 0.2176], ["O", 0.4203, 0.4845, 0.8791], ["O", 0.777, 0.2532, 0.6661], ["Ta", 0.2597, 0.0857, 0.3696], ["Hf", 0.5333, 0.0396, 0.6053], ["O", 0.5947, 0.3785, 0.0389], ["O", 0.7035, 0.3541, 0.366], ["O", 0.4795, 0.0604, 0.0751], ["Hf", 0.9203, 0.5251, 0.9817], ["O", 0.9113, 0.9329, 0.6739], ["O", 0.015, 0.7371, 0.6515], ["O", 0.3618, 0.4374, 0.6655], ["O", 0.0089, 0.9009, 0.9026], ["Ta", 0.8309, 0.0858, 0.6194], ["O", 0.608, 0.6032, 0.3172], ["O", 0.2146, 0.5928, 0.7672], ["O", 0.1253, 0.5826, 0.5312], ["O", 0.4043, 0.9973, 0.7186], ["O", 0.8061, 0.8194, 0.2522], ["O", 0.1261, 0.1424, 0.2751], ["Ta", 0.3871, 0.8254, 0.4834], ["O", 0.3491, 0.7581, 0.6344], ["Ta", 0.9312, 0.7045, 0.2458], ["O", 0.7721, 0.6985, 0.7253], ["Ta", 0.6736, 0.5762, 0.6855], ["O", 0.0486, 0.1561, 0.0335], ["O", 0.0191, 0.4148, 0.0785], ["O", 0.3555, 0.9947, 0.4848], ["O", 0.5573, 0.6643, 0.844], ["O", 0.3982, 0.5061, 0.2011], ["Ta", 0.5219, 0.2188, 0.0527], ["Ta", 0.5957, 0.5139, 0.9493], ["Ta", 0.2847, 0.9071, 0.7764], ["Ta", 0.5059, 0.7858, 0.9769], ["O", 0.3905, 0.8015, 0.1082], ["Hf", 0.6351, 0.1918, 0.3638], ["O", 0.9449, 0.0008, 0.2351], ["O", 0.752, 0.53, 0.5451], ["O", 0.5272, 0.6077, 0.6217], ["O", 0.3575, 0.7724, 0.8647], ["O", 0.9622, 0.2721, 0.2766], ["Ta", 0.3119, 0.4039, 0.2926], ["O", 0.5349, 0.8766, 0.5465], ["Ta", 0.7317, 0.5144, 0.3794], ["N", 0.6601, 0.4389, 0.7923]]}, "structure_after_r2scan": {"lattice_angstrom": [[11.336, 0.145, -0.364], [0.145, 11.086, -0.164], [-0.364, -0.164, 11.316]], "sites_fractional": [["O", 0.9795, 0.6214, 0.8388], ["Ta", 0.0719, 0.0654, 0.8818], ["N", 0.2211, 0.2253, 0.539], ["O", 0.8921, 0.3739, 0.8988], ["Ta", 0.0801, 0.2566, 0.6251], ["O", 0.0991, 0.0069, 0.4231], ["N", 0.8645, 0.5546, 0.3099], ["Ta", 0.079, 0.5786, 0.6937], ["O", 0.6938, 0.0728, 0.0712], ["O", 0.9028, 0.9775, 0.4613], ["Ta", 0.7304, 0.96, 0.2121], ["O", 0.0257, 0.4175, 0.6606], ["O", 0.0262, 0.1396, 0.7313], ["O", 0.0977, 0.675, 0.2501], ["O", 0.8518, 0.1249, 0.8828], ["Ta", 0.4532, 0.9471, 0.1945], ["Ta", 0.7195, 0.017, 0.9009], ["Ta", 0.0395, 0.8797, 0.5324], ["O", 0.3095, 0.0104, 0.2588], ["Ta", 0.3608, 0.3266, 0.8089], ["O", 0.6863, 0.0295, 0.7304], ["O", 0.6375, 0.1986, 0.8986], ["O", 0.2033, 0.2987, 0.7833], ["Hf", 0.4678, 0.6659, 0.2308], ["N", 0.2328, 0.0342, 0.8789], ["O", 0.5726, 0.9206, 0.9005], ["O", 0.5867, 0.0158, 0.2952], ["O", 0.202, 0.8094, 0.4673], ["O", 0.4331, 0.4124, 0.4279], ["O", 0.411, 0.2516, 0.9517], ["O", 0.7746, 0.1164, 0.3096], ["O", 0.3447, 0.6623, 0.3888], ["Hf", 0.3964, 0.618, 0.7449], ["N", 0.6047, 0.8626, 0.1243], ["N", 0.9573, 0.1933, 0.511], ["O", 0.9226, 0.6859, 0.0934], ["O", 0.54, 0.6337, 0.066], ["O", 0.8102, 0.8798, 0.9183], ["O", 0.4434, 0.2307, 0.6971], ["O", 0.3335, 0.2329, 0.3606], ["Ta", 0.3798, 0.3032, 0.5394], ["Ta", 0.0664, 0.2781, 0.1459], ["Hf", 0.9131, 0.8003, 0.7937], ["O", 0.5091, 0.1856, 0.5008], ["O", 0.1998, 0.4729, 0.3438], ["O", 0.1588, 0.9291, 0.6576], ["Ta", 0.9544, 0.1041, 0.3305], ["O", 0.7569, 0.5484, 0.0032], ["Ta", 0.1738, 0.6483, 0.3966], ["Ta", 0.7711, 0.2849, 0.8305], ["O", 0.4569, 0.8265, 0.3287], ["O", 0.9974, 0.7505, 0.4239], ["O", 0.2332, 0.3078, 0.1616], ["O", 0.7019, 0.0861, 0.5174], ["O", 0.5398, 0.243, 0.2134], ["O", 0.4282, 0.4792, 0.8737], ["O", 0.8009, 0.2454, 0.6771], ["Ta", 0.2419, 0.0932, 0.3877], ["Hf", 0.5443, 0.0424, 0.6172], ["O", 0.5986, 0.3728, 0.0441], ["O", 0.7062, 0.3512, 0.3837], ["O", 0.453, 0.063, 0.076], ["Hf", 0.9287, 0.5377, 0.9879], ["O", 0.9125, 0.9353, 0.666], ["O", 0.0187, 0.7395, 0.6551], ["O", 0.3553, 0.4352, 0.6551], ["O", 0.0302, 0.9066, 0.889], ["Ta", 0.8506, 0.0891, 0.5976], ["O", 0.6061, 0.6029, 0.3255], ["O", 0.2199, 0.5932, 0.7763], ["O", 0.1343, 0.5773, 0.5395], ["O", 0.4168, 0.9995, 0.7238], ["O", 0.7922, 0.8132, 0.278], ["O", 0.114, 0.1556, 0.278], ["Ta", 0.387, 0.8211, 0.4871], ["O", 0.35, 0.7626, 0.6416], ["Ta", 0.9215, 0.6995, 0.2582], ["O", 0.7632, 0.7151, 0.74], ["Ta", 0.6736, 0.5816, 0.6959], ["O", 0.0577, 0.1671, 0.0205], ["O", 0.029, 0.4343, 0.0948], ["O", 0.3451, 0.9899, 0.4887], ["O", 0.5604, 0.663, 0.8489], ["O", 0.3899, 0.5118, 0.1918], ["Ta", 0.5465, 0.2015, 0.0491], ["Ta", 0.6031, 0.5084, 0.9564], ["Ta", 0.2922, 0.9182, 0.7708], ["Ta", 0.5141, 0.7908, 0.9778], ["O", 0.3913, 0.8062, 0.1027], ["Hf", 0.6261, 0.1943, 0.3677], ["O", 0.9137, 0.987, 0.2119], ["O", 0.7567, 0.5416, 0.5583], ["O", 0.5236, 0.6, 0.6253], ["O", 0.3646, 0.7856, 0.8684], ["O", 0.9329, 0.2538, 0.2361], ["Ta", 0.3252, 0.3947, 0.2807], ["O", 0.5362, 0.875, 0.5524], ["Ta", 0.7335, 0.514, 0.3919], ["N", 0.6698, 0.4423, 0.7983]]}, "run_times": ["r²SCAN and HSE06 on the channel's crystal in our DFT code (4 atoms): 11 s on 16 vCPUs (Intel Xeon).", "melt, quench and vibrations of the glass with PET-MAD, 6 runs (99 atoms): 874 to 940 s each on 4 vCPUs (Intel Xeon).", "r²SCAN relaxation of the glass in our DFT code, 6 runs (99 atoms): 133 to 1,050 s each on 16 vCPUs (AMD EPYC, Intel Xeon).", "levels of the glass in our DFT code, once with HSE06 and twice with dielectric-dependent PBE0, 6 runs (99 atoms): 275 to 479 s each on 16 vCPUs (AMD EPYC, Intel Xeon).", "melt and quench of the insulator on the channel with PET-MAD, 10 runs (275 atoms): 544 to 1,701 s each on 16 vCPUs (AMD EPYC, Intel Xeon).", "r²SCAN relaxation of the stack in our DFT code, 10 runs (365 atoms): 399 to 1,304 s each on 16 vCPUs (Intel Xeon)."]}